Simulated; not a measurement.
{"formula": "Ba3CaF8", "space_group": "I4/mmm", "property": "elastic stiffness", "method": {"name": "r²SCAN, from the stresses under strains of about 1% with the atoms relaxed, at 0 K", "program": "dft", "known_error": "In our tests of r²SCAN on semiconductors and insulators without moments, the bulk modulus was typically 6% from the measured one (167 crystals), and the shear modulus 4%, mostly too high (57)."}, "notes": ["The constants are the independent ones, in Voigt's notation, with x along a and y in the plane of a and b.", "The first three moduli are a polycrystal's, as Hill's means of Reuss's and Voigt's bounds, and they give the sound speeds and the Debye temperature. The hydrostatic bulk modulus is a single crystal's, in the limit of zero pressure. The minimum conductivity is Cahill's estimate of what vibrations alone would carry in the same solid fully disordered, at high temperature, and isn't the crystal's.", "An elastically stable crystal can still have unstable vibrations.", "The remaining notes are on the crystal's structure and ground state.", "The gap of a halide in r²SCAN is typically 25 to 35% too narrow, by our tests."], "values": {"bulk_modulus_GPa": 66.1, "shear_modulus_GPa": 27.5, "young_modulus_GPa": 72.3, "poisson_ratio": 0.32, "elastically_stable": true, "elastic_constants_GPa": {"C11": 106, "C12": 47.2, "C13": 45.4, "C33": 106, "C44": 25.8, "C66": 25.9}, "density_g_per_cm3": 4.62, "hydrostatic_bulk_modulus_GPa": 66.1, "bulk_modulus_bounds_GPa": [66.1, 66.1], "shear_modulus_bounds_GPa": [27.4, 27.5], "universal_anisotropy_index": 0.03, "bulk_over_shear_modulus": 2.41, "young_moduli_along_x_y_z_GPa": [78.1, 78.1, 79.1], "linear_compressibilities_along_x_y_z_per_TPa": [4.98, 4.98, 5.17], "longitudinal_sound_speed_km_per_s": 4.71, "transverse_sound_speed_km_per_s": 2.44, "mean_sound_speed_km_per_s": 2.73, "debye_temperature_K": 309, "minimum_lattice_thermal_conductivity_W_per_m_K": 0.77}, "structure": {"cell": {"a": 6.019, "c": 11.979}, "sites": [["Ba", "2a", 0, 0, 0], ["Ba", "4d", 0, 0.5, 0.25], ["Ca", "2b", 0, 0, 0.5], ["F", "16m", 0.2343, 0.2343, 0.382]], "relaxed_in": "r²SCAN", "starting_structure": "a calculated one from the Alexandria database"}, "ground_state": {"method": "r²SCAN", "program": "dft", "energy_above_hull_meV_per_atom": 38, "magnetic_order": "none"}, "run_times": {"this_property": ["r²SCAN relaxation in a fixed cell for the elastic constants, 4 runs (12 atoms, 5×5×5 k-mesh): from 8 s to 9 s (both of those: 3 steps) on 16 vCPUs (AMD EPYC), summing to 35 s."]}}